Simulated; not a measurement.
{"formula": "Y2O3", "space_group": "Ia-3", "property": "the band gap in the modified Becke–Johnson potential, a semilocal stand-in for a hybrid", "method": {"name": "the mBJ potential, starting from the crystal as relaxed in r²SCAN", "program": "VASP 6.6.1", "run_in": "mBJ", "in_general": "Tran and Blaha's potential (2009) is made for gaps. It is self-consistent on the ground state's structure and magnetic order, without spin–orbit coupling. In our tests against measured gaps, it erred by 0.2 eV without bias for 29 common s–p semiconductors, where r²SCAN was 0.55 too low. mBJ averaged 0.7 too low for wide-gap insulators, 0.4 for empty d shells and 1.3 for copper(I). Open d shells can be far off. VASP gives the potential and its levels, and our own scripts find the band edges.", "caveats": ["The authors of mBJ fitted its two parameters to the measured band gaps of 23 solids, and this crystal may have been among them."]}, "values": {"band_gap_in_mBJ_in_eV": 5.98, "excess_of_the_least_direct_gap_over_the_band_gap_in_mBJ_in_eV": 0.04}, "structure": {"cell": {"a": 10.61}, "sites": [["Y", "8a", 0, 0, 0], ["Y", "24d", 0.2825, 0, 0.25], ["O", "48e", 0.0983, 0.1408, 0.6299]], "relaxed_in": "r²SCAN", "starting_structure": "a measured one from the Crystallography Open Database"}, "notes_on_the_results": {"notes": ["Band gap in mBJ, by VASP, on the structure that r²SCAN gave: 5.98 eV, indirect, from a point near k = (0.6, 0, 0) to Γ. The least direct gap is 6.01 eV, at Γ. Here k is in the reciprocal axes of the conventional cell.", "The potential's strength c, which follows from the cell's mean of |∇ρ|/ρ, is 1.40. Becke and Johnson's own potential has c = 1.", "Band gap in r²SCAN itself, by our DFT code in the ground state: 4.67 eV, indirect, from a point near k = (0.53, 0, 0) to Γ."]}, "run_times": {"this_calculation": ["VASP, mBJ ground state and band-edge search (40 atoms, 3×3×3 k-mesh): 20 min on 16 vCPUs (AMD EPYC)."]}}